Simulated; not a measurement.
{"formula": "TmAgSi", "space_group": "P-62m", "property": "electric field gradients and quadrupole couplings", "method": {"name": "r²SCAN", "program": "our DFT code", "known_error": "In our tests on 74 crystals, 83 quadrupole couplings of various elements lay typically 10% from the measured ones, and within 25% four times in five, though small ones can be far off."}, "notes": ["The gradients are for atoms at rest. Vzz is the tensor's principal value of largest size. A site's number counts its element's sites in the structure's order.", "In our tests on five metals of lanthanides with 4f in the core, each relaxed in both codes, our DFT code's and VASP's gradients at atoms other than the lanthanide and Pt differed by up to a quarter, and small ones and their asymmetries by more.", "The remaining notes are on the crystal's structure and ground state.", "Tm is calculated as trivalent, with its 4f electrons held in the core, so their moment and levels are left out. Its PAW file is pslibrary's, regenerated with an added f projector that was set by agreement with VASP."], "caution": "Some of these results are doubtful; see the notes after them.", "structure": {"cell": {"a": 6.951, "c": 4.129}, "sites": [["Tm", "3f", 0.4182, 0, 0], ["Ag", "3g", 0.7485, 0, 0.5], ["Si", "1a", 0, 0, 0], ["Si", "2d", "1/3", "2/3", 0.5]], "relaxed_in": "r²SCAN", "starting_structure": "a calculated one from the Materials Project"}, "values": {"sites": {"Tm": {"Vzz_1e21_V_per_m2": null}, "Ag": {"Vzz_1e21_V_per_m2": -1.74, "asymmetry": 0.09, "Vzz_axis": "at right angles to c"}, "Si1": {"Vzz_1e21_V_per_m2": 1.77, "asymmetry": 0.0}, "Si2": {"Vzz_1e21_V_per_m2": -2.63, "asymmetry": 0.0}}}, "ground_state": {"method": "r²SCAN", "program": "our DFT code", "energy_above_hull_meV_per_atom": 0, "magnetic_order_without_4f_moments": "none"}, "notes_on_the_results": {"notes": ["In 10²¹ V/m², Vzz comes out as +7.14 (asymmetry 0.64) at Tm. That isn't given as a value, since the 4f electrons are frozen as a round shell, which leaves out their own gradient.", "Among the atoms of Ag, Vzz lies along 3 different directions.", "By Löwdin's projections, Ag's d orbitals hold 9.71 electrons, and dxy + dx²−y² − (dxz + dyz)/2 − dz² is 0.00, with z along the axis of Vzz. These counts move charge from anions to cations, so they compare only between sites with like neighbours, and to about 0.03 electron. A positive imbalance makes Vzz more positive, but uneven p orbitals, which aren't counted, often outweigh it.", "At Si1 and Si2, a coarser mesh of k-points may change the gradient by up to a quarter, or by 0.04 × 10²¹ V/m² where it is small.", "The remaining notes are on the crystal's structure and ground state.", "Learned potentials relaxed some other structures of this formula and put them higher, and DFT didn't calculate them, so one may still be lower."]}, "run_times": {"this_property": ["Our DFT code, r²SCAN single point with electric field gradients (9 atoms, 2,880 k-points): 23 s on 16 vCPUs (AMD EPYC).", "Our DFT code, r²SCAN single point with electric field gradients (9 atoms, 1,296 k-points): 32 s on 4 vCPUs (AMD EPYC).", "Our DFT code, r²SCAN single point (9 atoms, 588 k-points): 25 s on 4 vCPUs (AMD EPYC).", "Together these used 9.9 vCPU-minutes."]}}